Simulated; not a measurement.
{"formula": "Na2AgYF6", "space_group": "P2_1/c", "property": "Bader charges", "method": {"name": "r²SCAN, with Bader's analysis of the density", "program": "our DFT code", "known_error": "In our tests on over 100 crystals, our DFT code's and VASP's mean charges of an element differed by 0.01 e in the median, and by about 0.3 e at most, in perchlorates, where our DFT code's match a calculation with all the electrons."}, "notes": ["A Bader charge is not an oxidation state: in a salt it's usually smaller, and in an alloy it also counts how the atoms share the space.", "Our own script averages the atoms' charges, and gives any maximum of the density on a bond between two like atoms of a non-metal or metalloid to those atoms.", "The remaining notes are on the crystal's structure and ground state.", "r²SCAN puts Cu's and Ag's filled d levels too high, so such a compound's gap is typically 1 to 2 eV too narrow, and can close."], "values": {"mean_charges_e": {"Na": 0.91, "Ag": 0.78, "Y": 2.37, "F": -0.83}, "mean_basin_volumes_Å3": {"Na": 8.5, "Ag": 22.0, "Y": 12.4, "F": 16.5}}, "structure": {"cell": {"a": 5.833, "b": 5.95, "c": 10.374, "beta": 123.08}, "sites": [["Na", "4e", 0.21, 0.0302, 0.7148], ["Ag", "2a", 0, 0, 0], ["Y", "2d", 0.5, 0, 0.5], ["F", "4e", 0.1492, 0.1697, 0.475], ["F", "4e", 0.2013, 0.7345, 0.3706], ["F", "4e", 0.4413, 0.1436, 0.2918]], "relaxed_in": "r²SCAN", "starting_structure": "a calculated one from the Alexandria database"}, "ground_state": {"method": "r²SCAN", "program": "our DFT code", "energy_above_hull_meV_per_atom": 87, "magnetic_order": "none"}, "run_times": {"this_property": ["Our DFT code, r²SCAN single point with Bader charges (20 atoms, 140 k-points): 15 s on 16 vCPUs (Intel Xeon)."]}}